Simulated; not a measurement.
{"formula": "BiMg2SbO6", "space_group": "R3", "property": "effective masses", "method": {"name": "r²SCAN without spin–orbit coupling or phonons, as the bare bands' conductivity masses, averaged over each edge's carriers at 300 K", "program": "The DFT code and BoltzTraP2 26.3.1", "known_error": "Without spin–orbit coupling, masses in compounds of Tl, Pb, Bi, Po or At can be far off, and in our tests on two lead chalcogenides were about four times the measured ones or more."}, "notes": ["A carrier's mass is the harmonic mean over directions.", "The distance to the next band is the least at one k-point, among the states within 0.1 eV of the edge.", "Spin–orbit coupling on its heavy atoms can change the masses markedly.", "Coordinates of k are in the reciprocal axes of the conventional cell.", "The remaining notes are on the crystal's structure and ground state.", "With spin–orbit coupling a gap in r²SCAN is usually too narrow, so it needn't be nearer the real one than the gap without."], "structure": {"cell": {"a": 5.369, "c": 14.557}, "sites": [["Bi", "3a", 0, 0, 0], ["Mg", "3a", 0, 0, 0.2142], ["Mg", "3a", 0, 0, 0.7261], ["Sb", "3a", 0, 0, 0.5196], ["O", "9b", 0.0004, 0.344, 0.7901], ["O", "9b", 0.0754, 0.7097, 0.2788]], "relaxed_in": "r²SCAN", "starting_structure": "a calculated one from the Alexandria database"}, "values": {"electron_mass_mₑ": 0.76, "electron_masses_by_direction_mₑ": {"in the ab plane": 0.58, "along c": 2.0}, "electron_density_of_states_mass_mₑ": 0.85, "effective_density_of_conduction_states_at_300_K_per_cm3": 2e+19, "conduction_bottom_at": "zone-boundary point k = (0, 0, 1.5)", "distance_to_the_next_conduction_band_eV": 2.2, "hole_mass_mₑ": 3.0, "hole_masses_by_direction_mₑ": {"in the ab plane": 3.5, "along c": 2.3}, "hole_density_of_states_mass_mₑ": 9.0, "effective_density_of_valence_states_at_300_K_per_cm3": 6.8e+20, "valence_top_at": "near k = (0.04, 0.24, 1.46)", "distance_to_the_next_valence_band_eV": 1.33}, "ground_state": {"method": "r²SCAN", "program": "dft", "energy_above_hull_meV_per_atom": 48, "magnetic_order": "none"}, "notes_on_the_results": {"notes": ["The remaining notes are on the crystal's structure and ground state.", "Without spin–orbit coupling, a wide gap in r²SCAN of an oxide of Bi is typically within about 10% of the measured edge of absorption."]}, "run_times": {"this_property": ["r²SCAN single point with band energies, 2 runs (10 atoms, 98 k-points): 7 s (bands at 1 k-point) and 17 s (bands at 78 k-points) on 4 vCPUs (AMD EPYC).", "r²SCAN single point with band energies, 4 runs (10 atoms, 98 k-points): from 11 s (bands at 281 k-points) to 31 s (bands at 320 k-points) on 16 vCPUs, summing to 67 s.", "BoltzTraP2, band interpolation and Boltzmann transport (10 atoms, 2 bands, 580 irreducible k-points): 7 s on 4 vCPUs (AMD EPYC).", "Together these used 20 vCPU-minutes."]}}